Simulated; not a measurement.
{"formula": "NpCl3F", "space_group": "C2/m", "property": "band gap", "method": {"name": "HSE06, without phonons or spin–orbit coupling", "program": "dft", "known_error": "We have no test on such magnets, and in our tests on four magnetic dioxides of actinides HSE06 missed the measured gap by 0.3 eV on average."}, "notes": ["The least direct gap is taken within one spin.", "Spin–orbit coupling, which is left out, splits a partly filled f shell, and may change this gap markedly.", "Coordinates of k are in the reciprocal axes of the conventional cell.", "The remaining notes are on the crystal's structure and ground state.", "A partly filled 5f shell has several states in r²SCAN, and a calculation can end in one that is up to 0.1 eV per atom above the lowest, with another gap and another ranking of the magnetic orders.", "The ground state's moments on neptunium are the spins alone, without the orbital moments that spin–orbit coupling brings. The real moments on neptunium, and their order, may be quite different, or they may vanish.", "r²SCAN puts the filled 5f levels of neptunium too high and the empty ones too low, so the real gap may be much wider than r²SCAN's, as it was by 1.5 to 2 eV in our tests of three dioxides.", "r²SCAN+rVV10 can choose the wrong magnetic order, or give one to a crystal that really has none."], "caution": "Some of these results are doubtful; see the notes after them.", "values": {"band_gap_eV": 3.05, "gap_type": "indirect", "valence_top_at": "zone-boundary point k = (1, 0, −0.5)", "conduction_bottom_at": "zone-boundary point k = (1, 0, 0)", "least_direct_gap_eV": 3.13, "least_direct_gap_at": "zone-boundary point k = (1, 0, −0.5)", "band_gap_with_spin_orbit_eV": null}, "structure": {"cell": {"a": 10.482, "b": 8.396, "c": 5.484, "beta": 104.71}, "sites": [["Np", "4i", 0.2076, 0, 0.4229], ["Cl", "4i", 0.0836, 0, 0.7942], ["Cl", "8j", 0.1294, 0.3, 0.259], ["F", "4i", 0.3457, 0, 0.2286]], "relaxed_in": "r²SCAN+rVV10", "starting_structure": "a calculated one, made by putting other elements into a structure from the Materials Project or the Crystallography Open Database and relaxing it with the learned potential PET-OMat"}, "ground_state": {"method": "r²SCAN+rVV10", "program": "dft", "energy_above_hull_meV_per_atom": 36, "band_gap_eV": 1.17, "band_gap_with_spin_orbit_eV": 1.11, "magnetic_order": "ferromagnetic"}, "notes_on_the_results": {"notes": ["Both edges belong to the majority spin.", "HSE06's state is the lower of two that were found with the d or f orbitals filled differently, by 19 meV per atom.", "HSE06 with spin–orbit coupling isn't set up here for magnets. The change that the coupling makes in r²SCAN+rVV10 would leave a gap of 2.99 eV, but what it does to this partly filled shell there needn't hold in HSE06.", "The remaining notes are on the crystal's structure and ground state.", "The crystal's relaxation moved far from the starting structure.", "A run with spin–orbit coupling can settle in several states, so it was started both afresh and from the saved density of a run without the coupling. The start from the density gives the values with the coupling, since it ended 116 meV per Np atom below the fresh start, which had a gap of 1.10 eV. These starts can't rule out a still lower state. Each run that read the density was on the DFT code, and its time includes a repeat of the run that saved it."]}, "run_times": {"this_property": ["HSE06 single point with band energies, 2 runs (10 atoms, 36 k-points, bands at 5 k-points, spin-polarised): 2.9 to 3.2 min each on 16 vCPUs (Intel Xeon).", "PBEsol+U single point, 3 runs (10 atoms, 12 k-points, spin-polarised): 7 to 47 s each on 4 vCPUs, summing to 93 s.", "PBEsol+U search for the lowest filling of the orbitals (10 atoms, 12 k-points, spin-polarised, light settings): 1.9 min on 4 vCPUs (Intel Xeon 6975P-C).", "Together these used 1.8 vCPU-hours."]}}